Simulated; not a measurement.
{"formula": "Ag2SiF6", "space_group": "C2/m", "property": "band gap", "method": {"name": "HSE06, without phonons or spin–orbit coupling, but for the values that name the coupling", "program": "dft", "known_error": "In our tests on ten ionic halides to which it gave 4 to 6 eV, HSE06 was 1.1 to 2.6 eV narrower than the measured band gap."}, "notes": ["The change that spin–orbit coupling makes to the gap is from HSE06 made self-consistent with it.", "Coordinates of k are in the reciprocal axes of the conventional cell."], "values": {"band_gap_eV": 4.56, "gap_type": "indirect", "valence_top_at": "zone-boundary point k = (1, 0, 0)", "conduction_bottom_at": "Γ", "least_direct_gap_eV": 4.76, "least_direct_gap_at": "Γ", "band_gap_with_spin_orbit_eV": 4.44, "least_direct_gap_with_spin_orbit_eV": 4.64}, "structure": {"cell": {"a": 9.437, "b": 5.348, "c": 5.894, "beta": 128.36}, "sites": [["Ag", "4i", 0.222, 0, 0.7162], ["Si", "2a", 0, 0, 0], ["F", "4i", 0.219, 0, 0.3042], ["F", "8j", 0.048, 0.2238, 0.8531]], "relaxed_in": "r²SCAN", "starting_structure": "a calculated one from the Alexandria database"}, "ground_state": {"method": "r²SCAN", "program": "dft", "energy_above_hull_meV_per_atom": 0, "band_gap_eV": 3.0, "magnetic_order": "none"}, "notes_on_the_results": {"notes": ["The remaining notes are on the crystal's structure and ground state.", "The crystal's relaxation began in space group P2_1/c with 18 atoms in the primitive cell, and ended within 0.03 Å of the higher symmetry of space group C2/m."]}, "run_times": {"this_property": ["HSE06 single point with band energies (9 atoms, 75 k-points, bands at 5 k-points): 14 s on 16 vCPUs (AMD EPYC).", "r²SCAN+SOC single point with band energies (9 atoms, 60 k-points, with a search for the band edges over many further k-points): 10 s on 16 vCPUs (AMD EPYC).", "HSE06+SOC single point with band energies (9 atoms, 75 k-points, bands at 1 k-point): 80 s on 16 vCPUs (AMD EPYC).", "Together these used 28 vCPU-minutes."]}}